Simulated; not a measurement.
{"formula": "LaRhIrSnP", "space_group": "P4/nmm", "property": "Mössbauer parameters", "of": {"nucleus": "193Ir"}, "method": {"name": "r²SCAN", "program": "dft", "known_error": "These runs use's own PAW data, which differ from the ground state's."}, "notes": ["Spin–orbit coupling is left out, which can move the gradients at and beside Ir and Sn. In our tests it moved some heavy elements' by next to nothing, and Bi's in Bi₂Se₃ by over half."], "structure": {"origin_choice": 2, "cell": {"a": 4.138, "c": 11.008}, "sites": [["La", "2c", 0.25, 0.25, 0.2344], ["Rh", "2c", 0.25, 0.25, 0.6702], ["Ir", "2a", 0.75, 0.25, 0], ["Sn", "2b", 0.75, 0.25, 0.5], ["P", "2c", 0.25, 0.25, 0.8781]], "relaxed_in": "r²SCAN", "starting_structure": "a calculated one from the Open Quantum Materials Database"}, "values": {"sites": {"Ir": {"isomer_shift_mm_per_s": -0.78, "quadrupole_splitting_mm_per_s": -1.54, "Vzz_1e21_V_per_m2": -9.99, "asymmetry": 0, "Vzz_axis": "along c"}}}, "ground_state": {"method": "r²SCAN", "program": "dft", "energy_above_hull_meV_per_atom": 40, "magnetic_order": "none"}, "notes_on_the_results": {"notes": ["The parameters are for atoms at rest. Velocities are for the γ ray of 73 keV. The splitting has the sign of eQVzz, for the ground level's tabulated quadrupole moment Q of +751 mb (Stone, IAEA, INDC(NDS)-0833, 2021).", "By Löwdin's projections in the DFT code, Ir's d orbitals hold 8.03 electrons, and dxy + dx²−y² − (dxz + dyz)/2 − dz² is −0.19, with z along the axis of Vzz. These counts move charge from anions to cations, so they compare only between sites with like neighbours, and to about 0.03 electron. A positive imbalance makes Vzz more positive, but uneven p orbitals, which aren't counted, often outweigh it.", "The isomer shift is against Ir metal, from the density at the nucleus by a straight line that is fitted to the measured shifts of 7 sites. So few sites make the known error itself unsure, and five of them are complex ions, which we calculated in salts of our own choice."]}, "run_times": {"this_property": ["r²SCAN single point with electric field gradients (10 atoms, 2,000 k-points): 2.1 min on 4 vCPUs (Intel Xeon).", "r²SCAN single point with electric field gradients on a coarser k-mesh as a check (10 atoms, 968 k-points): 46 s on 4 vCPUs (Intel Xeon).", "r²SCAN single point (10 atoms, 432 k-points): 31 s on 4 vCPUs (Intel Xeon).", "Together these used 14 vCPU-minutes."]}}